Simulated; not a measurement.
{"formula": "Na2Ti(OH)6", "space_group": "R-3", "property": "refractive index and optical absorption", "method": {"name": "r²SCAN+rVV10 by independent particles, moved to HSE06's gap, without excitons, local fields, phonons or spin–orbit coupling", "program": "dft", "known_error": "In our tests on 54 crystals with direct gaps over 1.2 eV, it missed the refractive index measured below the gap by 3% on average, while Abbe numbers were about a quarter too high, and absorption near the edge was often only half the measured."}, "notes": ["Local fields would lower the index and the absorption most for light polarised perpendicular to its layers. In our tests on four layered semiconductors, that index less the one within the layers was 0.2 to 0.6 too high, so a large birefringence may be half the real one, and a small one many times too small or of the wrong sign.", "The onsets share the error of HSE06's gap. In our tests on 35 oxides of early transition metals to which it gave over 4 eV, HSE06's gap was always wider than the measured one, mostly an edge of absorption, by 1.0 eV on average.", "Coordinates of k are in the reciprocal axes of the conventional cell.", "The remaining notes are on the crystal's structure and ground state.", "In a wide-gap oxide of Ti, V, Nb, Ta, Mo or W, the gap in r²SCAN+rVV10 is typically 0 to 15% below the measured edge of absorption, by our tests."], "values": {"refractive_index_at_long_wavelengths": 1.69, "electronic_permittivity": 2.85, "refractive_index_at_589_nm": 1.72, "refractive_index_at_589_nm_by_polarisation": {"across c": 1.7, "along c": 1.74}, "birefringence_at_long_wavelengths": 0.041, "birefringence_at_589_nm": 0.039, "abbe_number": 33, "onset_of_direct_absorption_at_1_per_μm_eV": 5.28, "onset_above_band_gap_eV": 0.05, "onset_of_direct_absorption_at_10_per_μm_eV": 5.51, "direct_absorption_at_589_nm_per_μm": 0, "efficiency_of_an_ideal_solar_cell_0.5_μm_thick_by_direct_absorption_percent": 0.0}, "structure": {"cell": {"a": 5.744, "c": 13.805}, "sites": [["Na", "6c", 0, 0, 0.3311], ["Ti", "3a", 0, 0, 0], ["O", "18f", -0.004, 0.2812, 0.9192], ["H", "18f", 0.0495, 0.772, 0.1476]], "relaxed_in": "r²SCAN+rVV10", "starting_structure": "a calculated one from the Open Quantum Materials Database"}, "ground_state": {"method": "r²SCAN+rVV10", "program": "dft", "energy_above_hull_meV_per_atom": 21, "magnetic_order": "none"}, "notes_on_the_results": {"notes": ["Every transition is moved up by 1.45 eV, which makes the least direct gap 5.28 eV, as in HSE06. The band gap in HSE06 is 5.23 eV, and without phonons nothing is absorbed between the two.", "The transition across r²SCAN+rVV10's least direct gap, at a point near k = (0.22, 0.42, 0.89), is weak: its Kane energy 2|p|²/m is 0.01 eV, as a mean over polarisations (0.02 across c and 0.01 along c). No transition at that point up to 3.0 eV higher has a mean Kane energy of 1 eV.", "Up to 12 eV, the mean ε₂, smoothed by 0.1 eV, has peaks of 3.7 at 6.0 eV, 3.9 at 8.5 eV, 2.8 at 9.3 eV and 3.0 at 9.8 eV."]}, "run_times": {"this_property": ["HSE06 single point with band energies (15 atoms, 50 k-points, bands at 6 k-points): 14 s on 16 vCPUs (Intel Xeon).", "r²SCAN+rVV10 single point with independent-particle optics (15 atoms, 5×5×5 k-mesh, 76 bands, k·p interpolation between the k-points): 29 s on 4 vCPUs (Intel Xeon).", "r²SCAN+rVV10 single point with independent-particle optics (15 atoms, 5×5×5 k-mesh, 1 k-point for the optics, 28 empty bands): 14 s on 4 vCPUs (Intel Xeon).", "Together these used 6.6 vCPU-minutes."]}}